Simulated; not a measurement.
{"reaction": "CrCl2 → CrCl + Cl", "what": "Loss of Cl from chromium dichloride as a radical, in the gas", "about": "Each species is calculated as one uncharged molecule in vacuum, in its lowest form found, whatever its form in a real solid, liquid or vapour. Molecules are chosen to fill series, and some have never been made.", "series": ["Loss of Cl from MCl2 as a radical, in the gas", "Loss of X from CrX2 as a radical, in the gas", "Loss of Cl from CrClₙ as a radical, in the gas"], "method": {"program": "The DFT code, in Gaussian basis sets, with all electrons and scalar relativity (X2C).", "structures": "Shapes, conformers and spins were searched with the learned potential OrbMol-v2. The lowest few of each spin were then relaxed in PBE0-D3(BJ), which also gave the harmonic vibrations. That used x2c-TZVPPall on C and H, and the energies' basis on other atoms.", "energies": "Single points on those structures, each with a search for lower electronic states, in x2c-TZVPPall (quadruple zeta from K on) with added diffuse functions, and with no counterpoise correction. Open shells are unrestricted, and so is a singlet where that lowers it. Each species has the spin that is lowest in ωB97M-V, which is the main method. ωB97M(2) is a double hybrid. Its second-order term can fail badly for a partly filled d shell, above all in the first row.", "CCSD(T)": "On restricted Hartree–Fock orbitals, in x2c-TZVPPall, plus MP2's change on going to x2c-QZVPPall with added diffuse functions. Hf to Hg instead have cc-pwCVTZ-PP and cc-pwCVQZ-PP, with core potentials. The valence is correlated, with any shells just under it, and the rest is frozen. It isn't extrapolated to a complete basis.", "thermal_terms": "An ideal gas at 1 bar, of rigid rotors with PBE0-D3(BJ)'s unscaled harmonic vibrations. The entropy of modes under about 100 cm⁻¹ is damped by Grimme's formula. Only one conformer counts, so entropies and free energies of floppy molecules are rough. All the methods share these terms, and the spin–orbit shift.", "charges_and_bond_orders": "Intrinsic charges and spin populations come from the DFT code's own form of intrinsic atomic orbitals, and bond orders are Wiberg–Mayer indices in similar orbitals.", "spin_orbit_coupling": "Only degenerate radicals' first-order lowering is counted, from their PBE0 orbitals, or for a free atom from the DFT code's built-in PBE atom."}, "check_against_measurements": "On 30 measured transition metals' bond enthalpies (nearly all to F, Cl or methyl, and none of them to Zr or Hf), ωB97M-V is off by a mean of 18 kJ/mol (4.8%), and passes the marks that were set beforehand. Its changes between like molecules are 23% off, and 47 of the 49 clear ones have the right sign. The other methods' mean errors are PBE0-D3(BJ) 3.7%, r²SCAN-D4 6.2%, ωB97M(2) 5.3%, CCSD(T) 3.8% on 25. CCSD(T)'s leaves out 1 case with a free Cu atom or opposed spins, withheld by a rule made after this check showed that such values can be far off.", "check_of_the_search": "Of 139 random reactions that were searched again, with 2.5 times the effort and other random starts, 0 of 263 species and 2 of 32 saddles came out over 4 kJ/mol lower. The largest fall in a barrier was 41 kJ/mol (13%). The reaction enthalpies moved by a mean of 0.1 kJ/mol (0.04%). That leaves out 1 whose repeat hadn't ended.", "doubts": ["Some of these results are doubtful; see the notes after them."], "products_less_reactants": {"enthalpy_at_298_K_kJ_per_mol": {"ωB97M-V": 370.3, "PBE0-D3(BJ)": 364.6, "r²SCAN-D4": 372.3, "ωB97M(2)": 380.6, "CCSD(T)": 386.5}, "agreement": "The 5 values agree on its sign. They span 22 kJ/mol, or 6% of ωB97M-V's.", "its_parts_kJ_per_mol": {"ωB97M-V electronic energy": 374.8, "spin–orbit shift": -3.7, "PBE0-D3(BJ) zero-point energy": -3.0, "heating to 298 K": 2.2}, "PBE0-D3(BJ)_entropy_at_298_K_J_per_mol_K": 110, "ωB97M-V_Gibbs_energy_at_1_bar_kJ_per_mol": {"298 K": 337, "500 K": 314, "700 K": 290}, "D3(BJ)_dispersion's_part_of_PBE0's_value_kJ_per_mol": 3.8}, "the_broken_bond_in_PBE0-D3(BJ)": {"ligand": "Cl", "distances_Å": {"Cr–Cl": 2.167}, "bond_order": 0.77, "relaxed_force_constant_N_per_m": 229, "ligand's_intrinsic_charge_e": -0.54, "ligand's_Bader_charge_e": -0.64, "electronic_energy_to_part_the_unrelaxed_fragments_kJ_per_mol": 369, "their_relaxation_afterwards_kJ_per_mol": {"the rest": 0, "the ligand": 0}}, "ceilings_on_the_rate": {"method": "A rough ceiling, as no path was searched: the equilibrium constant, times the rate at which the two products would rejoin if every collision of hard spheres 5 Å across did so, and at most kT/h. A barrier to rejoining, a change of spin or the need to line up makes the real rate lower, perhaps by powers of ten. It's the forward rate alone, in the high-pressure limit, so a small molecule at a reactor's pressure can be far slower, and a surface far faster. The rates aren't checked against measurements, and an error of 10 kJ/mol changes one 8-fold at 300 °C. The methods share their entropies, whose error can be tenfold too, and isn't in the spread.", "200 °C": {"log10_of_the_rate_per_s": {"ωB97M-V": -25.1, "PBE0-D3(BJ)": -24.5, "r²SCAN-D4": -25.3, "ωB97M(2)": -26.3, "CCSD(T)": -26.9}, "spread_across_methods_in_powers_of_ten": 2.4, "in_ωB97M-V": {"set_by": "the products' parting", "ΔH_kJ_per_mol": 371, "log10_of_the_prefactor_of_exp(−ΔH/RT)_per_s": 15.8}}, "300 °C": {"log10_of_the_rate_per_s": {"ωB97M-V": -18.0, "PBE0-D3(BJ)": -17.5, "r²SCAN-D4": -18.2, "ωB97M(2)": -18.9, "CCSD(T)": -19.5}, "spread_across_methods_in_powers_of_ten": 2.0, "in_ωB97M-V": {"set_by": "the products' parting", "ΔH_kJ_per_mol": 371, "log10_of_the_prefactor_of_exp(−ΔH/RT)_per_s": 15.8}}, "400 °C": {"log10_of_the_rate_per_s": {"ωB97M-V": -13.0, "PBE0-D3(BJ)": -12.5, "r²SCAN-D4": -13.1, "ωB97M(2)": -13.8, "CCSD(T)": -14.2}, "spread_across_methods_in_powers_of_ten": 1.7, "in_ωB97M-V": {"set_by": "the products' parting", "ΔH_kJ_per_mol": 371, "log10_of_the_prefactor_of_exp(−ΔH/RT)_per_s": 15.9}}}, "species": [{"species": "CrCl2", "name": "chromium dichloride", "formula": "Cl2Cr", "spin": "quintet", "⟨S²⟩_in_ωB97M-V": 6.023, "spins_tried": ["singlet", "triplet", "quintet"], "starts_relaxed": {"by the learned potential": 22, "by DFT, until clearly higher": 10}, "in_PBE0-D3(BJ)": {"bonds_to_the_centre": [{"ligand": "Cl", "count": 2, "distances_Å": {"Cr–Cl": 2.167}, "bond_order": 0.77, "relaxed_force_constant_N_per_m": 229, "ligand's_intrinsic_charge_e": -0.54}], "angles_degrees": {"Cl–Cr–Cl": [143]}, "centre's_charge_e": {"intrinsic": 1.08, "Bader": 1.27}, "centre's_intrinsic_spin_population": 4.07, "dipole_moment_D": 2.44, "highest_filled_level_eV": -7.72, "orbital_gap_eV": 3.69, "zero_point_energy_kJ_per_mol": 5.4, "entropy_at_298_K_J_per_mol_K": 306, "strongest_harmonic_infrared_bands_[cm⁻¹,km/mol]": [[363, 14], [487, 144]], "atoms_Å": "Cr 0.000 0.000 0.000; Cl -2.041 -0.141 0.716; Cl 1.397 -0.816 -1.443"}}, {"species": "CrCl", "name": "chromium monochloride", "formula": "ClCr", "spin": "sextet", "⟨S²⟩_in_ωB97M-V": 8.761, "spins_tried": ["doublet", "quartet", "sextet"], "starts_relaxed": {"by the learned potential": 22, "by DFT, until clearly higher": 3}, "in_PBE0-D3(BJ)": {"bonds_to_the_centre": [{"ligand": "Cl", "count": 1, "distances_Å": {"Cr–Cl": 2.191}, "bond_order": 0.73, "relaxed_force_constant_N_per_m": 199, "ligand's_intrinsic_charge_e": -0.6}], "centre's_charge_e": {"intrinsic": 0.6, "Bader": 0.69}, "centre's_intrinsic_spin_population": 5.03, "dipole_moment_D": 5.22, "highest_filled_level_eV": -6.07, "orbital_gap_eV": 3.39, "zero_point_energy_kJ_per_mol": 2.4, "entropy_at_298_K_J_per_mol_K": 251, "strongest_harmonic_infrared_bands_[cm⁻¹,km/mol]": [[400, 55]], "atoms_Å": "Cr 0.000 0.000 0.000; Cl -2.180 0.074 -0.205"}}, {"species": "Cl", "name": "chlorine atom", "formula": "Cl", "smiles": "[Cl]", "spin": "doublet", "⟨S²⟩_in_ωB97M-V": 0.752}], "notes_on_the_results": {"doubts": ["CCSD(T) is unsure for CrCl, whose T1 diagnostic is 0.110."]}, "run_times": ["search over shapes, conformers and spins, with the learned potential OrbMol-v2, 2 runs (2 to 3 atoms): 12 to 15 s each on 4 vCPUs (AMD EPYC).", "PBE0-D3(BJ) relaxations and vibrations, in the DFT code, 3 runs (1 to 3 atoms): 5 to 491 s each on 4 vCPUs (AMD EPYC, Intel Xeon).", "single points in four functionals, with PBE0's charges and bond orders, in the DFT code, 3 runs (1 to 3 atoms): 7 to 36 s each on 4 vCPUs (AMD EPYC, Intel Xeon).", "CCSD(T) in a triple-zeta basis, and MP2 in a quadruple-zeta one, in the DFT code, 3 runs (1 to 3 atoms): 4 to 50 s each on 4 vCPUs (AMD EPYC).", "PBE0-D3(BJ) single points of the two unrelaxed fragments, in the DFT code (2 atoms): 4 s on 4 vCPUs (AMD EPYC)."]}